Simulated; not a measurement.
{"formula": "SrAl2S4", "space_group": "Fddd", "property": "point defect", "of": {"defect": "F on S's site", "site": ["S", "32h", 0.0097, 0.3459, 0.4992]}, "method": {"name": "r²SCAN supercell at one k-point, searched from several starting structures in PBEsol, corrected for its size, and set against HSE06's band edges", "program": "VASP 6.6.1, with our DFT code for the band edges and the permittivity, and pydefect 0.10.1 for the correction", "known_error": "Twenty donors' levels were 0.15 eV from measured ones on average, but the seven deeper than 0.1 eV were 0.4 off and the worst 1.4; formation energies were 0.5 eV off for Schottky and Frenkel pairs, nearly all in halides, and a like calculation of neutral oxygen vacancies was 0.8 eV off."}, "notes": ["The remaining notes are on the crystal's structure and ground state.", "The gap in r²SCAN is typically 20 to 30% too narrow, by our tests."], "caution": "Some of these results are doubtful; see the notes after them.", "values": {"host_band_gap_eV": 4.81, "stable_charges": [1, -1], "transition_levels": [{"charges": "+1/-1", "above_valence_band_eV": 3.44, "below_conduction_band_eV": 1.37}], "formation_energy_with_fermi_level_at_valence_band_top_eV": {"+1": -1.54, "0": 2.11, "-1": 5.35, "-2": 10.22, "-3": 15.05}, "formation_energy_with_fermi_level_in_mid_gap_eV": 0.87, "growth_for_these_energies": {"favours_the_defect": "most", "chemical_potentials_from_elements_at_0_K_eV": {"F": -5.16, "S": -2.33}, "in_equilibrium_with": ["elemental Al", "solid SrS from the Materials Project", "solid AlF₃ from the Materials Project"]}, "capture_of_a_carrier": {"charge_before": -1, "captures": "hole", "zero_phonon_line_eV": 3.24, "relaxation_energy_eV": 1.52, "mean_phonon_energy_meV": 34, "huang_rhys_factor": 44.3, "classical_barrier_to_nonradiative_capture_eV": 0.48, "emission_peak_if_radiative_eV": 1.71, "emission_width_at_300_K_eV": 0.71}}, "structure": {"origin_choice": 2, "cell": {"a": 12.174, "b": 20.55, "c": 21.04}, "sites": [["Sr", "8a", 0.125, 0.125, 0.125], ["Sr", "8b", 0.125, 0.125, 0.625], ["Sr", "16g", 0.125, 0.125, 0.3736], ["Al", "32h", 0.084, 0.303, 0.2499], ["Al", "32h", 0.1219, 0.2627, 0.7504], ["S", "32h", 0.0007, 0, 0.9189], ["S", "32h", 0.0009, 0.2503, 0.6693], ["S", "32h", 0.0097, 0.3459, 0.4992], ["S", "32h", 0.014, 0.0747, 0.7507]], "relaxed_in": "r²SCAN", "starting_structure": "a calculated one from the Materials Project"}, "ground_state": {"method": "r²SCAN", "program": "our DFT code", "energy_above_hull_meV_per_atom": 0, "magnetic_order": "none"}, "notes_on_the_results": {"notes": ["Charges from +1 to −3 were calculated, in a supercell of 56 atoms whose images lie 11.9 Å apart. There, at one mean-value k-point, away from Γ, VASP relaxed 22 defect structures with PBEsol, and then, with r²SCAN, the best at each charge that the defect held. A relaxation stops, often at its first step in the second functional, once it is predicted to gain under 4 meV more in the first or 8 meV in the second, and that gain is counted. One that runs out of steps may have up to 50 meV left. The size correction (after Kumagai and Oba) uses a static permittivity of 7.4 to 8.2 by axis. Of three sites it is on the one that is lowest at a charge of +1, by 0.08 and 0.09 eV in PBEsol. Its other charges were started only there, and on another site its levels may differ. Of the four sites that S has, only three were calculated.", "Aligned by the mean electrostatic potential, HSE06's valence-band top lies 0.44 eV below r²SCAN's, and its conduction-band bottom 0.21 eV above r²SCAN's, whose gap is 4.16 eV with the supercell's settings. Unless it is said below, a deep level stays put while those edges move, so its depth changes by that edge's shift.", "The level (+1/−1) takes more than one electron at once (negative U), and there the charge 0 lies 0.21 eV higher.", "At a charge of +1, it has 2 Al at 1.84 to 1.93 Å, where S had 2 Al at 2.24 to 2.27 Å and 2 Sr at 3.14 Å (of which 2 Sr are now 3.77 to 3.80 Å away), and lies 0.7 Å off the site. At a charge of −1, it has 1 Al at 1.81 Å and 1 Sr at 2.38 Å, where S had 2 Al at 2.24 to 2.27 Å and 2 Sr at 3.14 Å (of which 1 Sr is now 4.51 Å away and 1 Al is now 2.79 Å away), and lies 1.4 Å off the site.", "At a charge of −3 it or the atoms near it can rearrange, but the best such structure that was found misses being stable by 0.07 eV where it comes nearest: it has 1 Al at 1.87 Å and 2 Sr at 2.59 to 2.99 Å, where S had 2 Al at 2.24 to 2.27 Å and 2 Sr at 3.14 Å (of which 2 Al are now 2.80 to 3.12 Å away), and lies 1.5 Å off the site, and one Al atom has moved 0.9 Å towards the defect's site.", "At a charge of −1 the defect can capture a hole from the valence-band top, which frees 3.24 eV. The atoms then move, by 6.8 amu^½ Å in mass-weighted distance, and give 1.52 eV to phonons, so the emission peaks at 1.71 eV. Of that relaxation, 0.19 eV is the correction for the cell's size, mostly for the ions' polarisation beyond it. The motion and its forces are only those within the cell. By the forces that set off that motion, the phonons' mean energy is 34 meV, and so the Huang–Rhys factor is 44. That makes the band 0.54 eV wide at half its height in the cold, and 0.71 eV at 300 K. The two states' parabolas cross 0.48 eV up, which is the classical barrier to capture without light. Any error in HSE06's gap passes into these energies. This capture is at the level (0/−1), 3.24 eV above the valence-band top and 1.57 eV below the conduction-band bottom. That isn't among the levels above, since the state at a charge of 0 misses being stable by 0.21 eV where it comes nearest. In that state, with one unpaired electron and 44% of the atoms' spin on one Al, it has 1 Al at 1.75 Å and 1 Sr at 2.70 Å, where S had 2 Al at 2.24 to 2.27 Å and 2 Sr at 3.14 Å (of which 1 Sr is now 4.27 Å away and 1 Al is now 2.69 Å away), and lies 1.0 Å off the site. Stiff modes rule the phonons' mean energy, so the Huang–Rhys factor is a lower bound. The hole is taken from its band's edge, though by this method it first traps itself in this crystal, by 0.33 eV, which would lower the zero-phonon line by as much. In our tests in GaN, this method's emission peaks were 0.15 to 0.9 eV too low.", "F₂ is taken as no richer than at 1000 K and 1 bar, and all else is at 0 K. With the Fermi level less than 1.54 eV above the valence-band top its energy is below zero, so it would form until it had pushed the Fermi level back.", "The size correction reaches 2.1 eV, so the energy at a charge of −3 is less sure. Only the nearest neighbours are listed, so longer bonds may be left out. HSE06 often makes so wide a gap too narrow, by a few tenths of an eV or, in the widest, by over 2 eV, so levels may lie further from one edge or both than is given, and one just inside the true gap may be missed. The edges' error also passes into the formation energies of charged states, and of those with a shallow or localised carrier."]}, "run_times": {"this_property": ["Our DFT code, r²SCAN single point (56 atoms, 2×2×2 k-mesh): 31 s on 4 vCPUs (AMD EPYC).", "Our DFT code, HSE06 single point with band energies (56 atoms, 4 k-points, bands at 1 k-point): 3.6 min on 32 vCPUs (AMD EPYC).", "Our DFT code, r²SCAN single point with band energies (56 atoms, 3×3×3 k-mesh, bands at 4 k-points): 23 s on 16 vCPUs (AMD EPYC).", "Our DFT code, r²SCAN DFPT Γ-point phonons, permittivity and Born charges with their ground state (56 atoms, 2×2×2 k-mesh, further k-points of its own for the field's response): 3.5 min on 16 vCPUs (AMD EPYC).", "pydefect, finite-size charge corrections, 24 runs: 2 s each on 4 vCPUs (Intel Xeon), summing to 48 s.", "Its runs, timed or not, include those on the perfect crystal, and any on an element, but not those behind its hull of competing phases."]}}